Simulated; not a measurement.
{"formula": "LaAu3", "space_group": "P6_3/mmc", "property": "band gap", "method": {"name": "HSE06, without phonons or spin–orbit coupling", "program": "dft", "known_error": "In our tests HSE06 closed several narrow gaps, of up to 0.3 eV, and an optical one of 0.75 eV. A zero can also be false where the real crystal has a lower symmetry."}, "caution": "The crystal's structure or ground state is in some doubt; see the notes after the results.", "values": {"band_gap_eV": 0.0, "band_gap_with_spin_orbit_eV": null}, "structure": {"cell": {"a": 6.686, "c": 4.691}, "sites": [["La", "2c", "1/3", "2/3", 0.25], ["Au", "6h", 0.85, 0.7, 0.25]], "relaxed_in": "r²SCAN", "starting_structure": "a calculated one from the Materials Project"}, "ground_state": {"method": "r²SCAN", "program": "dft", "energy_above_hull_meV_per_atom": 36, "band_gap_eV": 0.0, "band_gap_with_spin_orbit_eV": 0.0, "magnetic_order": "none"}, "notes_on_the_results": {"notes": ["HSE06 with spin–orbit coupling wasn't run, since so plain a metal would have no gap with it either.", "The remaining notes are on the crystal's structure and ground state.", "The crystal lies 36 meV per atom above another structure of this formula, one from our own calculations in space group P2_1/m."]}, "run_times": {"this_property": ["HSE06 single point with band energies (8 atoms, 96 k-points, bands at 6 k-points): 41 s on 16 vCPUs (AMD EPYC)."]}}